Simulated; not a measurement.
{"formula": "La2TeF4", "space_group": "R-3m", "property": "surface energy and band edges", "of": {"face": "(1 0 -1 1)", "termination": "F, with La at 1.18 Å beneath it as cut"}, "method": {"name": "r²SCAN on a slab, with HSE06 for the band edges that are marked so", "program": "dft", "known_error": "In our tests on ten faces, ionisation energies were on average 0.4 eV off in HSE06 and 0.8 in r²SCAN, and up to 1.1 and 1.7 too low (MgO), and seven faces' affinities 0.3 and 0.4 eV off on average, and up to 0.9 and 1.2; the surface energy is untested."}, "notes": ["The cut isn't flat, but goes round some atoms.", "The cut breaks 11.4 La–F (2.45 to 2.68 Å) and 5.7 La–Te (3.38 Å) bonds per nm², for the two new faces together.", "The slab is bare and stoichiometric. A learned potential (PET-OMat) chose its cut and starting positions, from which r²SCAN relaxed it, with its middle held. A reconstruction may have been missed.", "The remaining notes are on the crystal's structure and ground state.", "The gap of a halide in r²SCAN is typically 25 to 35% too narrow, by our tests.", "With spin–orbit coupling a gap in r²SCAN is usually too narrow, so it needn't be nearer the real one than the gap without."], "structure": {"cell": {"a": 4.229, "c": 24.536}, "sites": [["La", "6c", 0, 0, 0.2384], ["Te", "3a", 0, 0, 0], ["F", "6c", 0, 0, 0.1396], ["F", "6c", 0, 0, 0.4356]], "relaxed_in": "r²SCAN", "starting_structure": "a calculated one from the Alexandria database", "slab": {"atoms": 42, "thickness_A": 21.7, "surface_cell": {"a": 4.23, "b": 8.54, "gamma": 104.3}}}, "values": {"surface_energy_J_per_m2": 0.56, "ionisation_energy_eV": 4.74, "electron_affinity_eV": 2.33, "ionisation_energy_hse06_eV": 4.93, "electron_affinity_hse06_eV": 1.71, "gap_at_face_eV": 2.4, "tensile_surface_stress_averaged_over_directions_N_per_m": 1.7, "outer_atoms_move_out_from_slab_middle_A": {"F": -0.11}}, "ground_state": {"method": "r²SCAN", "program": "dft", "energy_above_hull_meV_per_atom": 0, "magnetic_order": "none"}, "notes_on_the_results": {"notes": ["The values leave out spin–orbit coupling, which takes the crystal's gap from 2.40 to 2.16 eV, and can move both band edges."]}, "run_times": {"this_property": ["The learned potential PET-OMat, first guess at the structure, which DFT may not use (7 atoms): 11 s on 4 vCPUs (Intel Xeon).", "The learned potential PET-OMat, screening and relaxations of candidate slabs, 3 runs (at most 128 atoms): from 32 s (1 face) to 3.9 min (13 faces) on 16 vCPUs (AMD EPYC), summing to 5.1 min.", "r²SCAN relaxation in a fixed cell, 4 runs (8 k-points, cell with vacuum): from 14 s (28 atoms, 5 steps) to 21 s (28 atoms, 6 steps) on 16 vCPUs, summing to 71 s.", "r²SCAN relaxation in a fixed cell, 2 runs (16 k-points, cell with vacuum): 13 s (14 atoms, 5 steps) and 15 s (21 atoms, 2 steps) on 4 vCPUs (AMD EPYC).", "r²SCAN single point, 10 runs: from 6 s (7 atoms, 75 k-points) to 47 s (28 atoms, 15 k-points, cell with vacuum) on 4 vCPUs (AMD EPYC), summing to 2.9 min.", "r²SCAN single point, 2 runs (42 atoms, 15 k-points, cell with vacuum): 13 to 17 s each on 16 vCPUs (AMD EPYC).", "r²SCAN single point with band energies, 3 runs (cell with vacuum): from 10 s (21 atoms, 25 k-points, bands at 16 k-points) to 70 s (42 atoms, 15 k-points, bands at 32 k-points) on 16 vCPUs, summing to 1.9 min.", "r²SCAN single point with band energies, 2 runs (7 atoms, bands at 1 k-point): 5 s (100 k-points) and 5 s (50 k-points) on 4 vCPUs (AMD EPYC).", "HSE06 single point with band energies (7 atoms, 100 k-points, bands at 2 k-points): 14 s on 16 vCPUs (AMD EPYC).", "HSE06 single point, 3 runs (cell with vacuum): from 34 s (14 atoms, 9 k-points) to 40 s (28 atoms, 6 k-points) on 16 vCPUs, summing to 1.8 min.", "Together these used 3.1 vCPU-hours.", "These runs were for 3 cuts of its faces together."]}}